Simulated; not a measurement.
{"formula": "SrGaO(BO3)", "space_group": "Pccn", "property": "lattice thermal conductivity", "of": {"temperature_K": 600}, "method": {"name": "the phonons' Boltzmann equation with three-phonon, four-phonon and isotope scattering, and wave-like tunnelling between branches, on forces from r²SCAN", "program": "The DFT code, phono3py 4.13 and FourPhonon 1.3, with our own scripts for the force constants", "known_error": "Our test against measurement left out runs that failed such a check."}, "notes": ["Wavevectors q are in the reciprocal axes of the conventional cell.", "The remaining notes are on the crystal's structure and ground state.", "The gap in r²SCAN is typically 20 to 30% too narrow, by our tests."], "caution": "Some of these results are doubtful; see the notes after them.", "values": {"conductivity_W_per_m_K": null}, "structure": {"cell": {"a": 8.943, "b": 15.324, "c": 5.809}, "sites": [["Sr", "8e", 0.1171, 0.1489, 0.1121], ["Ga", "8e", 0.2387, 0.5512, 0.1292], ["B", "8e", 0.019, 0.6437, 0.8671], ["O", "8e", 0.0708, 0.6177, 0.0818], ["O", "8e", 0.0969, 0.6236, 0.6676], ["O", "8e", 0.1113, 0.1893, 0.6484], ["O", "8e", 0.2259, 0.0196, 0.8812]], "relaxed_in": "r²SCAN", "starting_structure": "a measured one from the Crystallography Open Database"}, "ground_state": {"method": "r²SCAN", "program": "dft", "energy_above_hull_meV_per_atom": 0, "magnetic_order": "none"}, "notes_on_the_results": {"notes": ["The conductivity isn't settled, since the mesh of phonons is too coarse for it.", "The solution itself came to 1.30 W/(m K), as a mean over directions. That and the figures below may be far off, and count as no values. The force constants were fitted to the forces in 36 randomly displaced supercells, with Born charges found by perturbation theory with r²SCAN.", "By direction, the solution came to 1.29 W/(m K) along a, 0.99 along b and 1.61 along c.", "The heat capacity is 2.54 MJ/(m³ K). In displacements as large as classical thermal motion's, the cubic forces are 21% of the harmonic ones. The strongest bonds set that figure, which says little of a loosely held atom. Over all the modes, most of which carry little heat, the phonons' widths are on average 5.8% of their frequencies, and would be 3.6% without four-phonon scattering. Four-phonon collisions make 25% of the scattering of those that carry the heat.", "Half of the heat is carried by phonons below 48 cm⁻¹, and nine tenths below 250, in a spectrum that reaches 1371 and whose widest gap runs from 971 to 1205. Half is carried by free paths of over 8.9 nm, in modes that hold 0.80% of the heat capacity. Half is carried by phonons that are faster than 2.4 km/s, and half by those that live longer than 3.2 ps. These medians follow whichever modes still carry the heat, so more scattering can raise them.", "By frequency, in steps of 100 cm⁻¹ from zero, the shares of the heat are 75, 13, 5, 1, 1 and 1%, with 4% above 600. By branch, counted from the lowest at each wavevector, the first 6 carry 20, 24, 10, 5, 5 and 1%, and the other 162 together 35%.", "These are the 8 modes with the largest shares of the heat on this mesh of 63 wavevectors, each with its number of equivalent wavevectors, its frequency, speed and lifetime, and their joint share: branch 2 at q = (0, 1/3, 0), ×2, 18 cm⁻¹, 2.5 km/s, 30 ps, 5.9%; branch 2 at q = (0, 1/3, 1/7), ×4, 33 cm⁻¹, 2.9 km/s, 8.8 ps, 4.5%; branch 1 at q = (1/3, 0, 1/7), ×4, 37 cm⁻¹, 2.7 km/s, 6.2 ps, 3.9%; branch 1 at q = (1/3, 0, 0), ×2, 30 cm⁻¹, 2.5 km/s, 10 ps, 3.8%; branch 3 at q = (1/3, 1/3, 1/7), ×8, 49 cm⁻¹, 2.3 km/s, 4.0 ps, 3.1%; branch 2 at q = (1/3, 0, 1/7), ×4, 46 cm⁻¹, 2.6 km/s, 5.4 ps, 3.1%; branch 1 at q = (1/3, 1/3, 1/7), ×8, 36 cm⁻¹, 2.0 km/s, 4.7 ps, 2.8%; branch 2 at q = (0, 0, 1/7), ×2, 25 cm⁻¹, 2.9 km/s, 9.3 ps, 2.7%. The modes nearest Γ also stand for the longer waves that the mesh misses, so their shares, and those of the lowest frequencies, depend on the mesh. The four-phonon rates are sampled at random, so the lifetime and share of a mode that is scattered mostly that way can be far off.", "It would be 24% higher without four-phonon scattering, 1% higher with one isotope of each element, and the same by relaxation times, which treat every collision as resisting the flow. Tunnelling between modes gives 42% of it, or 0.55 W/(m K), which is left out of the shares of the heat above. Our own correction for the longest sound waves, which phono3py's mesh samples poorly, gives 9% of the conductivity. In grains of 100 nm, whose walls scatter every phonon, it is 1.21 W/(m K), or 93% as much. That includes 0.55 W/(m K) of tunnelling, which was calculated again with the walls' scattering added to the modes' widths. Of the heat in those grains, tunnelling aside, half is carried below 49 cm⁻¹ and nine tenths below 261, and the lowest three branches carry 49%. With tunnelling, the conductivity within such a grain is 1.22 W/(m K) along a, 0.87 along b and 1.53 along c. Tunnelling isn't calculated again for the mean values without four-phonon scattering and with one isotope of each element, but is held at 0.55 W/(m K).", "By the fitted force constants, the lowest optical mode at Γ is 41 cm⁻¹, moving the atoms mostly along c, with 42% of its kinetic energy on Sr, 35% on Ga and 21% on O; and the lowest mode of the waves that double the cell, at q = (0, 1/2, 0), is 22 cm⁻¹, moving the atoms mostly along c, with 39% of its kinetic energy on Sr, 30% on Ga and 27% on O. Under 40 cm⁻¹ the fit can be off by tens of cm⁻¹, and can hide a weak instability. A mode can be low because its atoms are heavy, so these shares needn't show which atom is held most loosely.", "At 600 K its phonons are strongly damped. Heat then also shifts their frequencies, which is left out, and can change the value by a third or more.", "A separate calculation of its harmonic spectrum, by frozen waves, found no imaginary mode at its own wavevectors."]}, "run_times": {"this_property": ["Drawing of randomly displaced supercells: 6 s on 4 vCPUs (AMD EPYC).", "r²SCAN single point, 40 runs: from 18 s (168 atoms, 2 k-points) to 58 s (168 atoms, 2×2×2 k-mesh) on 16 vCPUs (AMD EPYC), summing to 23 min.", "r²SCAN DFPT permittivity and Born charges with their ground state (56 atoms, 12 k-points, further k-points of its own for the field's response): 64 s on 16 vCPUs (AMD EPYC).", "phono3py and FourPhonon, phonon Boltzmann transport with three-phonon scattering and randomly sampled four-phonon processes, after a fit of force constants to given forces (56 atoms, 63 three-phonon q-points): 11 min on 16 vCPUs (AMD EPYC).", "Together these used 9.4 vCPU-hours."]}}